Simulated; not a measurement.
{"film": "amorphous In–Ga–Zn oxide (In:Ga:Zn = 2:1:1)", "defect": "one added H", "method": "Plane-wave PAW DFT in VASP 6.6.1, with the potentials In_d, Ga_d_GW, Zn, O and H, at 450 eV, in a periodic amorphous cell of about 72 metal atoms, made self-consistent at the one k-point (¼, ¼, ¼). Each run begins with a rough one in PBEsol, which in a charged cell gives a BRMIX warning, as it starts from neutral atoms. Every run is a single point at a structure that r²SCAN relaxed in our DFT code, in a cell that a learned potential had quenched. A defect's structure is a minimum from a search about one site. It needn't be the lowest there, nor its charge the stable one. The cell has one defect for about 100 O, and a uniform background cancels any charge. Its O are matched to the perfect film's by the least movement, which also names any vacant site, and a distance from the defect is from the nearest of that site and its H. r²SCAN and LAK are meta-GGAs, and HSE06 is a screened hybrid. A quadrupole coupling, as NMR sees it, is C_Q = eQV_zz/h, where V_zz is the largest principal value in size of the electric field gradient at the nucleus, with the atoms at rest and no spin. η is that tensor's asymmetry, from 0 to 1, and near 1 the sign of C_Q means little. Q is 2.85783 for ²H, −25.58 for ¹⁷O, 772 for ¹¹⁵In, 107 for ⁷¹Ga and 122 for ⁶⁷Zn, in mb (Pyykkö, Mol. Phys. 116, 1328, 2018), the last good to 8%. The cores are frozen, so their polarisation is left out. The atoms described are any H, any hydroxyl's O, the nearest metal to any H on metal and, where electrons are trapped, the nearby metal or pair of metals whose spheres gain most s electrons in r²SCAN. Beside an H, those must also match the metals that hold the electrons in our DFT code. If that leaves no O or no metal, the most changed one is added, which is that within 4 Å whose 1s level the defect moves most, up or down. In, Ga and Zn count as bonded to O within 2.65, 2.35 and 2.5 Å, and to H within 2.45, 2.2 and 2.25, and H to O within 1.3.", "film's_making": "The film is modelled by 8 cubic, periodic and stoichiometric cells of 171 atoms, with no surface and no hydrogen of their own. A learned potential cooled each from a melt, at 10 K/ps from 1,900 to 700 K, at no pressure. r²SCAN relaxed the cells to zero pressure, though a cube keeps a shear stress of about 1 GPa, and aged them: it put a vacancy (neutral, and +2) or a proton at each O, or a hydride beside each metal atom, relaxed, undid that and relaxed again, and kept any form that was over 0.04 eV lower with no O–O or metal–metal bond. A wider search can still find lower ones. A sputtered or ALD film isn't made so, and its structure may differ.", "known_errors": "Against PySCF's r²SCAN with all electrons in 11 small molecules, the gradients at In, Ga and Zn were on average 10 to 12% too small with the usual potentials, and 2 to 4% with semicore ones, which free the next s and p shells. With either they were about 4% too small at O, and 3% too large at H. In four cells of amorphous InGaZnO₄, semicore potentials raised In's by 10%, Ga's by 9% and Zn's by 4%. No value here is corrected for that. In five defects' cells with the usual potentials, a cutoff of 600 eV or four k-points moved an element's in r²SCAN by under 1% on average. No larger cell was tried, and no second code has repeated a film.", "lab_check": "Against seven measured couplings of Zn, Ga and O in crystalline oxides and hydroxides, r²SCAN's median miss was 20%, which misses our bar of 15%, LAK's 20% and HSE06's 18%. r²SCAN's were 20 to 26% too small at three Ga, 43% at the one Zn, and up to 17% too large at three O. With semicore potentials, which we tried afterwards, its median miss was 18%. We found none at In or H, or in a film.", "series": "Quadrupole couplings: added H atoms in amorphous In–Ga–Zn oxide (In:Ga:Zn = 2:1:1)", "cell": {"name": "cell 6, site 131", "atoms_with_no_defect": "In36 Ga18 Zn18 O99", "side_Å": 13.0, "film's_density_g/cm³": 6.1}, "charge": "−1", "hydrogen_is": "a hydroxyl", "atoms_within_4_Å_of_the_defect_or_described_below,_by_their_numbers_in_this_cell,_xyz_in_Å": "H 171: 0.00 0.00 0.00; O 79: 0.26 -0.55 0.77; O 128: -0.42 0.69 -1.46; Ga 53: 0.66 -2.37 0.22; O 142: 1.84 1.60 0.66; Ga 42: -1.57 1.94 -0.79; O 159: -1.44 1.95 1.06; O 158: -1.94 -1.88 -0.05; O 147: 0.78 -1.97 -1.69; In 7: -1.27 -1.20 -2.09; In 32: 1.63 0.91 -2.01; In 25: -1.41 -1.20 2.05; In 18: 0.34 1.77 2.26; In 11: 3.18 0.03 0.57; O 121: 2.48 -2.03 0.79; O 131: -0.74 0.29 3.31; O 117: 0.13 -2.78 2.06; O 126: -3.20 1.02 -0.97; Zn 67: -3.63 -0.82 -0.14; In 10: 3.12 -1.55 -2.56", "about_this_form": ["Its H is bonded as at charge +1, and metals nearby trap the two further electrons. Except in Ga-rich films with no In, such forms nearly always lie over their site's form at +1 in HSE06, even with the Fermi level at the conduction edge.", "The film doesn't go back once this defect is undone, so its changes include a lasting rearrangement."], "nuclei": [{"nucleus": "²H of atom 171", "is": "a hydroxyl's H", "neighbours_(and_how_many_O_each_metal_has)": "nearest O at 0.985 and 1.67 Å; its O has Ga at 1.94 Å (5 O), In at 2.20 Å (6 O)", "C_Q_MHz": {"r²SCAN": 0.22, "LAK": 0.218, "HSE06": 0.221}, "η": {"r²SCAN": 0.04, "LAK": 0.04, "HSE06": 0.04}}, {"nucleus": "¹⁷O of atom 79", "is": "a hydroxyl's O", "neighbours_(and_how_many_O_each_metal_has)": "Ga at 1.94 Å (5 O), In at 2.20 Å (6 O); H at 0.985 Å", "from_the_defect_Å": 0.99, "in_the_perfect_film": "In at 2.05 Å (5 O), In at 2.12 Å (5 O), In at 2.13 Å (6 O)", "moved_from_there_Å": 3.7, "in_the_perfect_film_in_r²SCAN": {"C_Q_MHz": 4.54, "η": 0.22}, "C_Q_MHz": {"r²SCAN": -4.57, "LAK": -4.86, "HSE06": -4.6}, "η": {"r²SCAN": 0.75, "LAK": 0.68, "HSE06": 0.76}}, {"nucleus": "¹¹⁵In of atom 32", "is": "a metal with a share of the trapped electrons", "neighbours": "O at 2.11, 2.13 and 2.21 Å; nearest metal In at 2.93 Å", "from_the_defect_Å": 2.74, "in_the_perfect_film": "O at 2.04, 2.05, 2.09, 2.21 and 2.42 Å; nearest metal Ga at 2.99 Å", "moved_from_there_Å": 0.23, "s_electrons_gained_in_r²SCAN": 0.13, "in_the_perfect_film_in_r²SCAN": {"C_Q_MHz": 243, "η": 0.6}, "C_Q_MHz": {"r²SCAN": -275, "LAK": -291, "HSE06": -294}, "η": {"r²SCAN": 0.73, "LAK": 0.7, "HSE06": 0.72}}, {"nucleus": "¹¹⁵In of atom 10", "is": "a metal with a share of the trapped electrons", "neighbours": "O at 2.09, 2.12, 2.19 and 2.53 Å; nearest metal In at 2.93 Å", "from_the_defect_Å": 4.32, "in_the_perfect_film": "O at 2.07, 2.09, 2.12, 2.15 and 2.48 Å; nearest metal Ga at 3.22 Å", "moved_from_there_Å": 0.57, "s_electrons_gained_in_r²SCAN": 0.07, "in_the_perfect_film_in_r²SCAN": {"C_Q_MHz": 227, "η": 0.97}, "C_Q_MHz": {"r²SCAN": -244, "LAK": -238, "HSE06": -254}, "η": {"r²SCAN": 0.54, "LAK": 0.6, "HSE06": 0.56}}], "other_atoms_within_4_Å": {"columns": "the atom (and its neighbours), its distance from the defect in Å, C_Q in MHz in the perfect film in r²SCAN, the same here in r²SCAN, LAK and HSE06, and η here in r²SCAN", "rows": ["O 128 (In2Ga) 1.67 5.54 4.39 4.08 4.61 0.37", "Ga 53 (5 O) 2.47 17.0 19.6 19.8 20.2 0.18", "O 142 (In3, was In4) 2.53 -3.11 4.23 3.93 4.54 0.92", "Ga 42 (4 O) 2.62 11.7 11.6 11.5 12.0 0.54", "O 159 (InGa2) 2.64 3.90 4.59 4.24 4.83 0.43", "O 158 (In3Zn, was In3Ga) 2.70 1.34 -1.44 -1.39 -1.46 0.79", "O 147 (In3Ga, was In2Ga) 2.71 2.92 -2.17 -2.19 -2.19 0.27", "In 7 (6 O) 2.72 130 154 153 161 0.47", "In 25 (6 O, was 5 O) 2.76 314 232 230 243 0.35", "In 18 (6 O) 2.89 -261 206 203 213 0.87", "In 11 (4 O, was 6 O) 3.24 -128 -99 -97 -108 0.98", "O 121 (In3Ga) 3.30 -2.36 -3.34 -3.20 -3.40 0.50", "O 131 (In3) 3.40 3.06 -3.16 -2.98 -3.33 0.93", "O 117 (In3Ga) 3.46 3.53 2.99 2.76 3.18 0.30", "O 126 (In2GaZn) 3.50 -3.04 -2.94 -2.88 -2.95 0.60", "Zn 67 (5 O, was 4 O) 3.73 -15.8 18.0 18.5 18.5 0.76"]}, "run_times": ["r²SCAN ground state, with core levels and field gradients, in VASP, 2 runs (171 to 172 atoms): 719 to 823 s each on 16 vCPUs (AMD EPYC).", "LAK ground state, with core levels and field gradients, in VASP (172 atoms): 1,257 s on 16 vCPUs (AMD EPYC).", "HSE06 ground state, with core levels and field gradients, in VASP (172 atoms): 4,576 s on 16 vCPUs (AMD EPYC)."]}